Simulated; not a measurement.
{"formula": "Hf2ZrGaN", "space_group": "Cmcm", "property": "relaxed structure and formation energy", "method": {"name": "r²SCAN", "program": "dft", "known_error": "On compounds other than oxides and halides in our tests, it missed measured formation enthalpies by 0.06 eV per atom and volumes by 1.6% on average. Its competing phases and elements may have used any of our builds. Put on one zero, their energies agreed within 0.13 meV per atom in nine of ten, but about one magnetic run in fifty ended in another state."}, "notes": ["A learned potential took the relaxation's first steps, and DFT finished it. No distortion of lower symmetry was looked for, except any that an order of spins or orbitals brings, so the crystal may be unstable against one.", "The values with spin–orbit coupling rest on a further run, with no atom moved. All the others leave it out.", "The hull is built from a list of measured and predicted phases of these elements, in the same method. Most of those were relaxed by a learned potential and then loosely by DFT, which in a few left the potential's cell as it was.", "In our tests the cohesive energies of 22 transition metals missed by 0.4 eV per atom on average, and a compound carries its elements' errors in proportion.", "The states at the Fermi level are averaged over about 0.1 eV.", "Our list of phases has no other structure of this formula, so none was compared."], "structure": {"cell": {"a": 3.359, "b": 11.22, "c": 8.801}, "sites": [["Hf", "8f", 0, 0.3716, 0.0455], ["Zr", "4c", 0, 0.0499, 0.25], ["Ga", "4c", 0, 0.7496, 0.25], ["N", "4a", 0, 0, 0]], "relaxed_in": "r²SCAN", "before_relaxation": {"source": "a calculated one, made by putting other elements into a structure from the Materials Project or the Crystallography Open Database and relaxing it with the learned potential PET-OMat", "space_group": "Cmcm", "cell": {"a": 3.346, "b": 11.234, "c": 8.909}, "sites": [["Hf", "8f", 0, 0.3712, 0.043], ["Zr", "4c", 0, 0.0458, 0.25], ["Ga", "4c", 0, 0.7491, 0.25], ["N", "4a", 0, 0, 0]]}}, "values": {"formation_energy_eV_per_atom": -1.145, "energy_above_hull_meV_per_atom": 5, "cohesive_energy_eV_per_atom": 6.35, "band_gap_eV": 0.0, "states_at_fermi_level_per_eV_per_atom": 0.49, "unenhanced_sommerfeld_coefficient_mJ_per_K2_per_mol_of_atoms": 1.15, "density_g_per_cm3": 10.65, "volume_Å3_per_atom": 16.58, "magnetic_order": "none", "formation_energy_with_spin_orbit_eV_per_atom": -1.146, "band_gap_with_spin_orbit_eV": 0.0, "states_at_fermi_level_with_spin_orbit_per_eV_per_atom": 0.49, "dimensions_of_bonding": 3, "is_polar": false, "nearest_neighbours_Å": {"Hf–N": 2.25, "Zr–N": 2.27, "Zr–Ga": 2.8}, "neighbours": {"Hf": "2 N at 2.25 Å (97° apart), 3 Ga (2 at 2.82 and 1 at 2.93 Å), 6 Hf at 2.99 to 3.60 Å and 4 Zr (2 at 3.17 and 2 at 3.22 Å)", "Zr": "2 N at 2.27 Å (151° apart), 3 Ga (2 at 2.80 and 1 at 3.37 Å), 8 Hf (4 at 3.17 and 4 at 3.22 Å) and 2 Zr at 3.36 Å", "Ga": "3 Zr (2 at 2.80 and 1 at 3.37 Å), 6 Hf (4 at 2.82 and 2 at 2.93 Å) and 2 Ga at 3.36 Å", "N": "4 Hf at 2.25 Å and 2 Zr at 2.27 Å [NHf₄Zr₂ octahedron, angles 83 to 97°]"}, "lowest_mixture_of_other_formulas": [{"formula": "Hf3GaN", "space_group": "Cmcm", "share_of_atoms": 0.667, "formation_energy_eV_per_atom": -1.13, "structure_is_by_analogy": true}, {"formula": "Zr3GaN", "space_group": "Cmcm", "share_of_atoms": 0.333, "formation_energy_eV_per_atom": -1.187, "structure_is_by_analogy": true}], "energy_above_that_mixture_meV_per_atom": 5}, "notes_on_the_results": {"notes": ["The formation energy is relative to hcp Hf, ω-Zr (lower in r²SCAN than its usual form), α-Ga and N₂ molecules.", "No lower state came from starting with parallel or opposed spins."]}, "run_times": {"relaxation_and_ground_state": ["The learned potential PET-MAD, first guess at the structure, which DFT may not use (10 atoms): 10 s on 4 vCPUs (AMD EPYC).", "r²SCAN single point, 7 runs (10 atoms): from 10 s (81 k-points, spin-polarised) to 34 s (576 k-points) on 4 vCPUs, summing to 2.3 min.", "r²SCAN single point, 4 runs (spin-polarised, light settings): from 8 s (10 atoms, 192 k-points) to 20 s (20 atoms, 96 k-points) on 16 vCPUs (AMD EPYC), summing to 51 s.", "r²SCAN relaxation (10 atoms, 288 k-points, 5 steps): 59 s on 4 vCPUs (Intel Xeon Platinum 8259CL).", "r²SCAN single point with band energies (10 atoms, 288 k-points, bands at 238 k-points): 16 s on 16 vCPUs (AMD EPYC).", "r²SCAN single point with density of states (10 atoms, 108 k-points, 864-point k-mesh for the density of states): 31 s on 4 vCPUs (AMD EPYC).", "r²SCAN+SOC single point with density of states (10 atoms, 108 k-points, 864-point k-mesh for the density of states): 2.0 min on 4 vCPUs (AMD EPYC).", "Together these used 42 vCPU-minutes."]}}